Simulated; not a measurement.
{"formula": "NiPd4Pt3", "space_group": "I4/mmm", "property": "electric field gradients and quadrupole couplings", "method": {"name": "r²SCAN", "program": "dft", "known_error": "In our tests on 74 crystals, none a known magnet or with a U, 83 quadrupole couplings lay typically 10% from the measured ones, but small ones can be far off, and in four salts with nearly degenerate d orbitals Fe's Mössbauer splittings were mostly 1.6 to 3 times too large."}, "notes": ["Spin–orbit coupling is left out, which can move the gradients at and beside Pt. In our tests it moved some heavy elements' by next to nothing, and Bi's in Bi₂Se₃ by over half.", "The gradients are those of the magnetic state, whose order, uneven filling of the orbitals or slight distortion can give a site a gradient or an asymmetry that the structure's symmetry forbids.", "The remaining notes are on the crystal's structure and ground state.", "r²SCAN can give a metal moments that are too large, or that the real one lacks, and can choose the wrong order."], "caution": "Some of these results are doubtful; see the notes after them.", "values": {"sites": null}, "structure": {"cell": {"a": 3.876, "c": 15.6}, "sites": [["Ni", "2a", 0, 0, 0], ["Pd", "8g", 0, 0.5, 0.1207], ["Pt", "2b", 0, 0, 0.5], ["Pt", "4e", 0, 0, 0.252]], "relaxed_in": "r²SCAN", "starting_structure": "a calculated one from the Alexandria database"}, "ground_state": {"method": "r²SCAN", "program": "dft", "energy_above_hull_meV_per_atom": 35, "magnetic_order": "ferromagnetic", "kind_of_order_is_decided_in_this_method": false}, "notes_on_the_results": {"notes": ["The gradients are for atoms at rest. Vzz is the tensor's principal value of largest size, in 10²¹ V/m², and η its asymmetry. A site's number counts its element's sites in the structure's order. None is given as a value, since a gradient at Pt didn't settle.", "At Pt1, Vzz = −2.22 along c and η = 0.32. A coarser mesh of k-points changes it by 6%.", "The gradient at Pt2 didn't settle, since its Vzz of about −0.10 changes by 0.16 on a coarser mesh of k-points.", "Vzz at other sites: Ni +2.38 (with η = 0.82, so of unsure sign), Pd +1.14 to +1.24.", "At another element's site that isn't called unsure, a coarser mesh of k-points may change the gradient by up to a quarter, or by 0.04 × 10²¹ V/m² where it is small.", "The remaining notes are on the crystal's structure and ground state.", "The magnetic order is undecided, since an order that lay near or below parallel spins in rougher runs has no final run on this structure.", "A distortion to a lower symmetry strains the crystal by up to 0.4% and shifts atoms by up to 0.02 Å, which is averaged out in the structure that is given."]}, "run_times": {"this_property": ["r²SCAN single point with electric field gradients (32 atoms, 245 k-points, spin-polarised, 800 eV cutoff): 27 min on 32 vCPUs (Intel Xeon).", "r²SCAN single point with electric field gradients (32 atoms, 120 k-points, spin-polarised, 800 eV cutoff): 52 min on 16 vCPUs (AMD EPYC).", "r²SCAN single point (32 atoms, 200 k-points, spin-polarised): 25 min on 16 vCPUs (AMD EPYC).", "Together these used 35 vCPU-hours."]}}